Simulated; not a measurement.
{"formula": "Rb2TlInO4", "space_group": "P2/m", "property": "Bader charges", "method": {"name": "r²SCAN, with Bader's analysis of the density", "program": "our DFT code", "known_error": "In our tests on over 100 crystals, our DFT code's and VASP's mean charges of an element differed by 0.01 e in the median, and by about 0.3 e at most, in perchlorates, where our DFT code's match a calculation with all the electrons."}, "notes": ["Sites are numbered by element in the order of the structure's list, and are given only where an element's atoms differ by 0.05 e or more.", "A Bader charge is not an oxidation state: in a salt it's usually smaller, and in an alloy it also counts how the atoms share the space.", "Our own script averages the atoms' charges, and gives any maximum of the density on a bond between two like atoms of a non-metal or metalloid to those atoms.", "The values leave out spin–orbit coupling.", "The remaining notes are on the crystal's structure and ground state.", "The gap of an oxide of Zn, Cd, In or tetravalent Sn in r²SCAN is often half the real one."], "values": {"mean_charges_e": {"Rb": 0.83, "Tl": 1.5, "In": 1.87, "O": -1.25}, "charges_of_unlike_sites_e": {"O1": -1.22, "O2": -1.28}, "mean_basin_volumes_Å3": {"Rb": 21.8, "Tl": 16.4, "In": 12.6, "O": 14.2}}, "structure": {"cell": {"a": 5.921, "b": 3.409, "c": 6.698, "beta": 107.09}, "sites": [["Rb", "1a", 0, 0, 0], ["Rb", "1e", 0.5, 0.5, 0], ["Tl", "1f", 0, 0.5, 0.5], ["In", "1g", 0.5, 0, 0.5], ["O", "2m", 0.2382, 0, 0.6806], ["O", "2n", 0.2844, 0.5, 0.3218]], "relaxed_in": "r²SCAN", "starting_structure": "a calculated one from the Alexandria database"}, "ground_state": {"method": "r²SCAN", "program": "our DFT code", "energy_above_hull_meV_per_atom": 5, "magnetic_order": "none"}, "run_times": {"this_property": ["Our DFT code, r²SCAN single point with Bader charges (8 atoms, 288 k-points): 20 s on 4 vCPUs (Intel Xeon)."]}}